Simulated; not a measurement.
{"fragment": "CNH2", "formula": "CH2N", "face": "Al₃Ta(110)", "about": "Part of a network of reactions for the thermal atomic layer deposition of Al3Ta on itself. The slab was cut from the crystal at rev-vdW-DF2's lattice (a = 3.846, c = 8.550 Å), and is 8.1 Å thick, with its lowest 57% of atoms held and Al outermost. In rev-vdW-DF2 it had the lowest surface energy of 23 endings of 9 low-index faces that aren't polar, each in its smallest cell, at chemical potentials midway between those of the film's equilibria with its two neighbouring solids. In rev-vdW-DF2's tests of this slab with Cl, CO and an adatom, a finer k-mesh than the energies' moved an energy of adsorption by up to 0.01 eV (0.7%), a wider cell (where the site was the same) by 0.01 eV (0.6%), and more held layers by 0.04 eV (2.3%), where the percentages are of those energies' mean size.", "method": "Plane-wave PAW DFT. rev-vdW-DF2 made the structures and vibrations, from starts that learned potentials proposed, and r²SCAN+rVV10, optB88-vdW and RPBE are single points on those structures. optB88-vdW is close kin to rev-vdW-DF2, so their agreement shows little, and RPBE has no dispersion, so it binds large fragments too weakly. A star marks what is adsorbed. Each fragment is alone in its cell on a clean face, where a film that grows is crowded and rough. Energies are electronic, with no zero-point energy unless they say so. The slab is Al66Ta18, with its lowest 48 atoms held, in a cell of 1.40 nm² by 25 Å, with a dipole correction. Its k-mesh is 2×2 shifted for structures and 3×3 for energies, which are extrapolated from a Gaussian smearing of 0.2 eV. Each energy had a search for lower electronic states. rev-vdW-DF2's also tested for a magnet, and the other methods have spin only where it found one. Free molecules and solids were relaxed in rev-vdW-DF2 too, in cells and meshes of their own, and each method has one cutoff for them and the slab. Atoms count as bonded within 1.22 times the sum of their covalent radii plus 0.1 Å, and hollows of different stacking aren't told apart. Wavenumbers are with the slab held still, so by the reduced mass the stretch of a bond to one of its atoms is too low, by up to about half where that atom is much the lighter.", "search": "The learned potential PET-MAD relaxed 40 starts, which were made by docking it at random sites. It then tried 16 changes to the lowest. Another learned potential relaxed 96 more starts. DFT relaxed 5 of the proposed structures.", "known_errors": ["Against 9 binding energies of H, O and small molecules on Ru, Rh and Ir, derived from measurements, the mean absolute error was 0.33 eV (29% of the mean size) in rev-vdW-DF2, 0.49 (43%) in r²SCAN+rVV10, 0.33 (29%) in optB88-vdW and 0.29 (25%) in RPBE. In rev-vdW-DF2, all of them were too strong. RPBE's error is mostly that of NH₃ and two alkanes, which it binds too weakly or not at all. In rev-vdW-DF2, 7 differences between them of over 0.2 eV (0.61 on average) were 25% off, and 100% had the right sign. So rev-vdW-DF2 missed our pass mark (0.2 eV and 25%, with differences under 50% off and 85% right in sign). Trends between faces are barely tested. No measured case had a halogen, a precursor or a large ligand, or was on Mo or a compound.", "A random 75 early fragments were searched again, about three times as hard and from another seed. In rev-vdW-DF2 that found a state over 0.1 eV lower (3% of a mean formation energy) in 6 of them, by at most 0.8 eV. The larger ones among them had had about 50 to 65 starts on PET-MAD, where later ones have 112."], "formation_energy_eV": {"reaction": "CH4(g) + NH3(g) → CNH2* + 2.5 H2(g)", "rev-vdW-DF2": 2.03, "r²SCAN+rVV10": 2.29, "optB88-vdW": 1.99, "RPBE": 2.75, "range": "0.76 eV, 34% of their mean size (0.30 eV without RPBE)", "signs": "agree"}, "in_rev-vdW-DF2": {"bonded": "C to 2 Al and 1 Ta; N to 1 Al", "bonds_to_the_slab_Å": {"C1–Al(s)": [1.93, 2.08], "C1–Ta(s)": [2.13], "N2–Al(s)": [2.09]}, "own_bonds_Å": {"C1–N2": 1.45, "N2–H3": 1.03, "N2–H4": 1.02}, "bader_charge_e": -1.68, "bader_charges_e": {"C1": -1.23, "N2": -1.19, "H3": 0.36, "H4": 0.38}, "work_function_eV": {"clean": 4.01, "with_it": 3.62}, "d_band_centre_of_the_bonded_atoms_when_clean_eV": 0.47, "largest_move_of_a_slab_atom_Å": 0.24, "wavenumbers_cm-1": "194 223 365 429 504 629 787 1074 1109 1543 3233 3386", "poses_and_their_eV_above_it_on_the_structures_mesh": [["C to 2 Al and 1 Ta; N to 1 Al", 0.0], ["C to 2 Al and 1 Ta", 0.01], ["C to 3 Al and 1 Ta; N to 1 Al", 0.01], ["C to 2 Al", 0.09], ["C to 2 Al and 1 Ta; N to 1 Ta", 0.22]], "structure_Å": "C1 0.00 0.00 0.71; N2 0.97 0.13 1.77; H3 1.50 -0.74 1.97; H4 0.66 0.60 2.63; Ta(s) 0.12 -1.04 -1.14; Al(s) -1.41 1.17 0.11; Al(s) 1.64 1.12 0.06"}, "run_times": ["a search for a fragment's poses with the learned potential PET-MAD (88 atoms): 418 s on 16 vCPUs (Intel Xeon).", "relaxations with a learned potential, and not DFT (88 atoms): 15 s on one shared H100.", "rev-vdW-DF2 relaxation of a slab, 6 runs (84 to 88 atoms): 35 to 357 s each on 16 vCPUs (AMD EPYC, Intel Xeon).", "rev-vdW-DF2 single point on a slab, with a search for lower electronic states, 4 runs (84 to 88 atoms): 18 to 330 s each on 16 vCPUs (AMD EPYC, Intel Xeon).", "r²SCAN+rVV10 single point on a slab, with a search for lower electronic states, 2 runs (84 to 88 atoms): 120 to 126 s each on 16 vCPUs (AMD EPYC).", "optB88-vdW single point on a slab, with a search for lower electronic states, 2 runs (84 to 88 atoms): 29 to 44 s each on 16 vCPUs (AMD EPYC).", "RPBE single point on a slab, with a search for lower electronic states, 2 runs (84 to 88 atoms): 28 to 35 s each on 16 vCPUs (AMD EPYC).", "rev-vdW-DF2 force constants of an adsorbate by finite differences in the DFT code (88 atoms): 493 s on 16 vCPUs (AMD EPYC)."]}